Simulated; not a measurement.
{"material": "amorphous Si₀.₇Ga₀.₃O₁.₁₃N₀.₄₈ on GaN", "family": "amorphous insulators on GaN and silicon carbide", "design": {"channel": "GaN", "host": "Si", "guest": "Ga", "share": 0.3, "nitrogen": 0.3}, "what": "one cell of amorphous Si₀.₇Ga₀.₃O₁.₁₃N₀.₄₈", "formula": "Ga14N22O54Si33", "method": "Quenched from the melt with the learned potential PET-MAD, which also gave the vibrations, and relaxed with its cell in r²SCAN (our DFT code). The gap with vibrations is from one snapshot, so its difference from the gap at rest is noisy. A gap is at Γ. It passes over one filled level for every 20 anions, and up to as many empty ones that are spread over fewer than ten atoms. The optical permittivity is from r²SCAN in VASP.", "check_against_measurements": {"summary": "Barriers for holes were compared with 18 photoemission values from three groups, mostly of simple oxides on GaN. A change of insulator within one group's values was 0.63 eV off, against 1.03 eV for predicting no change, but among the metal oxides alone it was hardly better than predicting no change. Barriers for electrons failed the same check (1.6 eV off, no better than no change), and oxynitrides, the interface's own dipole and the other properties are unchecked.", "properties": {"barrier for holes": {"bar": "missed, with an error in a change of 0.63 eV, where 0.5 was allowed and predicting no change gives 1.03", "least_change_taken_as_resolved": "0.65 eV"}}, "failed": {"barrier for electrons": "an error in a change of 1.63 eV, against a bar of 0.50 and 1.60 for predicting no change"}}, "known_limit": "Against 12 measured cases on GaN and SiC, ten of this method's conduction edges were within about 0.8 eV, as often high as low. MgO's was about 3 eV too low, and that of an oxide of Al and Ti 1.5 eV too high. So a change in the barrier for electrons between insulators was no better than predicting none.", "caveats": ["By our own rule, a cell is partly crystallised if its cations' strongest Bragg peak is over half a perfect crystal's. Glassy ones have 0.15 to 0.4 of it, and some lie between.", "The hybrid's gaps of these glasses can miss those of real films by about 2 eV either way. Silica's is 9.9 eV against a measured 8.9 (Afanas'ev and Stesmans, 2000), and MgO's barriers on GaN are 2.3 eV for holes and 0.1 for electrons, against a measured 1.2 and 2.8 (Supardan and colleagues, 2019)."], "quench_ps": 13.8, "partly_crystallised": false, "density_g_cm3": 2.916, "optical_permittivity_zz": 2.699, "gap_ev": {"r2scan": 3.137, "hse06": 4.181, "dielectric_dependent_pbe0": 6.066, "dielectric_dependent_pbe0_with_vibrations": 5.555}, "cations": {"Ga": {"anions_around": 3.786, "median_bond_angstrom": 1.873}, "Si": {"anions_around": 4.0, "median_bond_angstrom": 1.659}}, "largest_force_left_ev_angstrom": 0.029, "structure_from_learned_potential": {"lattice_angstrom": [[12.071, 0.0, 0.0], [0.0, 12.071, 0.0], [0.0, 0.0, 12.071]], "sites_fractional": [["O", 0.2857, 0.8288, 0.9037], ["O", 0.4407, 0.3298, 0.5837], ["O", 0.0337, 0.3377, 0.524], ["Si", 0.5479, 0.9503, 0.8223], ["Si", 0.4163, 0.5599, 0.7821], ["Si", 0.0119, 0.1466, 0.7307], ["Ga", 0.1642, 0.2378, 0.5328], ["O", 0.5623, 0.4332, 0.2765], ["N", 0.5323, 0.4279, 0.0535], ["O", 0.9936, 0.3491, 0.9593], ["Si", 0.6682, 0.9527, 0.995], ["Si", 0.8847, 0.5731, 0.4655], ["Si", 0.6775, 0.1441, 0.1905], ["Si", 0.0315, 0.387, 0.2072], ["O", 0.8056, 0.8201, 0.7997], ["O", 0.8809, 0.5371, 0.9287], ["Ga", 0.7015, 0.7224, 0.4968], ["O", 0.5206, 0.9165, 0.6954], ["Ga", 0.8181, 0.9667, 0.7927], ["O", 0.2475, 0.8129, 0.1435], ["O", 0.3964, 0.2035, 0.7543], ["Si", 0.9172, 0.1787, 0.2729], ["Ga", 0.5214, 0.0032, 0.1857], ["O", 0.9237, 0.7449, 0.9726], ["Ga", 0.4162, 0.5302, 0.0775], ["Si", 0.4367, 0.1734, 0.878], ["Si", 0.5983, 0.8344, 0.3573], ["Si", 0.1535, 0.1119, 0.2914], ["O", 0.9915, 0.8247, 0.1753], ["O", 0.8479, 0.4418, 0.4903], ["O", 0.5199, 0.1299, 0.5719], ["O", 0.1961, 0.0369, 0.0185], ["Si", 0.0637, 0.2898, 0.8628], ["O", 0.7289, 0.4866, 0.1353], ["O", 0.3039, 0.1571, 0.5697], ["N", 0.6351, 0.0519, 0.0865], ["O", 0.7252, 0.8376, 0.3996], ["Si", 0.2944, 0.1071, 0.0778], ["O", 0.1503, 0.6167, 0.1812], ["N", 0.4577, 0.6785, 0.0332], ["N", 0.1824, 0.2154, 0.3797], ["O", 0.9708, 0.4193, 0.3258], ["Si", 0.2245, 0.5268, 0.2467], ["Si", 0.9315, 0.3528, 0.4373], ["Si", 0.6199, 0.4021, 0.1584], ["Si", 0.2487, 0.288, 0.2744], ["N", 0.783, 0.8763, 0.0182], ["Si", 0.9241, 0.8559, 0.0494], ["O", 0.2139, 0.63, 0.5795], ["O", 0.2045, 0.5433, 0.3801], ["N", 0.1715, 0.3953, 0.2209], ["O", 0.5816, 0.7398, 0.5925], ["O", 0.5426, 0.9225, 0.4657], ["O", 0.6785, 0.0095, 0.8526], ["Si", 0.2804, 0.8434, 0.441], ["O", 0.5663, 0.7045, 0.3874], ["Si", 0.9849, 0.4825, 0.9877], ["Si", 0.1468, 0.6369, 0.4587], ["Si", 0.4175, 0.2042, 0.6217], ["O", 0.8833, 0.2364, 0.3917], ["N", 0.3633, 0.5341, 0.2245], ["O", 0.1807, 0.9758, 0.2528], ["N", 0.5846, 0.104, 0.2934], ["O", 0.9944, 0.2833, 0.744], ["O", 0.418, 0.5392, 0.6473], ["Ga", 0.8543, 0.5264, 0.2172], ["O", 0.2319, 0.9571, 0.4857], ["O", 0.8983, 0.0688, 0.7309], ["N", 0.4238, 0.5056, 0.4465], ["N", 0.0679, 0.1457, 0.867], ["O", 0.1513, 0.7515, 0.7464], ["O", 0.2989, 0.4696, 0.0039], ["Si", 0.499, 0.8465, 0.5802], ["O", 0.4939, 0.6677, 0.8144], ["N", 0.0217, 0.5845, 0.4904], ["N", 0.6888, 0.6707, 0.9426], ["Si", 0.3703, 0.4415, 0.5611], ["Ga", 0.2137, 0.03, 0.6154], ["O", 0.5397, 0.2521, 0.9052], ["O", 0.1005, 0.5385, 0.9481], ["Ga", 0.0872, 0.4688, 0.5849], ["O", 0.3534, 0.8748, 0.3271], ["O", 0.8101, 0.6447, 0.5506], ["N", 0.3764, 0.0022, 0.1354], ["O", 0.1807, 0.3571, 0.8544], ["O", 0.3704, 0.3304, 0.3142], ["Si", 0.1796, 0.6251, 0.7147], ["Ga", 0.7383, 0.5249, 0.9644], ["O", 0.3525, 0.1821, 0.9832], ["Si", 0.2993, 0.9179, 0.2135], ["Ga", 0.1278, 0.75, 0.2388], ["Ga", 0.3344, 0.763, 0.0228], ["Ga", 0.554, 0.0831, 0.4371], ["N", 0.3799, 0.786, 0.5299], ["N", 0.1719, 0.7599, 0.3922], ["N", 0.9698, 0.4845, 0.1279], ["Si", 0.5519, 0.7146, 0.9316], ["Ga", 0.4521, 0.6516, 0.4846], ["O", 0.2374, 0.3988, 0.5686], ["N", 0.0938, 0.1255, 0.6208], ["Si", 0.5546, 0.3849, 0.9207], ["N", 0.9874, 0.9803, 0.0315], ["N", 0.0146, 0.0799, 0.2911], ["O", 0.4672, 0.0437, 0.8677], ["O", 0.0952, 0.9281, 0.8515], ["O", 0.5631, 0.867, 0.2366], ["Ga", 0.0275, 0.979, 0.1807], ["Si", 0.2032, 0.861, 0.8045], ["O", 0.9773, 0.2647, 0.1876], ["O", 0.6671, 0.2753, 0.1609], ["O", 0.841, 0.6067, 0.3397], ["Si", 0.2149, 0.4811, 0.9039], ["O", 0.2691, 0.9406, 0.7208], ["O", 0.6802, 0.4124, 0.8884], ["Si", 0.0867, 0.0286, 0.9408], ["Si", 0.7942, 0.7632, 0.9239], ["Si", 0.4334, 0.4533, 0.3153], ["O", 0.8077, 0.1233, 0.2201], ["N", 0.5679, 0.8602, 0.93], ["O", 0.0797, 0.5355, 0.7182], ["O", 0.4675, 0.4503, 0.8398], ["N", 0.2762, 0.5694, 0.8057], ["N", 0.2347, 0.1756, 0.1865]]}, "structure_after_r2scan": {"lattice_angstrom": [[12.009, -0.215, -0.061], [-0.215, 12.25, 0.027], [-0.061, 0.027, 11.909]], "sites_fractional": [["O", 0.2799, 0.8296, 0.9098], ["O", 0.4432, 0.3306, 0.5864], ["O", 0.0338, 0.3356, 0.5243], ["Si", 0.5471, 0.9518, 0.8232], ["Si", 0.4129, 0.5614, 0.7828], ["Si", 0.0119, 0.1438, 0.7288], ["Ga", 0.1667, 0.239, 0.533], ["O", 0.5677, 0.4335, 0.277], ["N", 0.5292, 0.4265, 0.0527], ["O", 0.9851, 0.3478, 0.9548], ["Si", 0.6694, 0.9529, 0.9963], ["Si", 0.8822, 0.5668, 0.466], ["Si", 0.6778, 0.1468, 0.1872], ["Si", 0.0336, 0.3871, 0.207], ["O", 0.8009, 0.8207, 0.7967], ["O", 0.8787, 0.5367, 0.9269], ["Ga", 0.705, 0.7221, 0.4986], ["O", 0.5183, 0.9198, 0.6945], ["Ga", 0.8165, 0.965, 0.7896], ["O", 0.2429, 0.8187, 0.1456], ["O", 0.3945, 0.1969, 0.7513], ["Si", 0.9194, 0.1775, 0.2722], ["Ga", 0.5225, 0.0021, 0.1863], ["O", 0.9177, 0.7452, 0.973], ["Ga", 0.4175, 0.5301, 0.0773], ["Si", 0.4402, 0.1723, 0.876], ["Si", 0.6031, 0.8352, 0.3581], ["Si", 0.1531, 0.1158, 0.2898], ["O", 0.989, 0.8189, 0.179], ["O", 0.8457, 0.4354, 0.4896], ["O", 0.5246, 0.1346, 0.5707], ["O", 0.1991, 0.038, 0.0153], ["Si", 0.0583, 0.2869, 0.8634], ["O", 0.7297, 0.486, 0.1314], ["O", 0.3076, 0.1556, 0.5611], ["N", 0.6353, 0.053, 0.0836], ["O", 0.7314, 0.8369, 0.4005], ["Si", 0.2962, 0.1097, 0.0778], ["O", 0.1605, 0.6183, 0.1772], ["N", 0.4524, 0.6789, 0.0339], ["N", 0.1827, 0.2189, 0.3782], ["O", 0.9699, 0.4176, 0.3248], ["Si", 0.2299, 0.5291, 0.2476], ["Si", 0.9303, 0.3506, 0.4375], ["Si", 0.6201, 0.4007, 0.1566], ["Si", 0.2501, 0.291, 0.272], ["N", 0.7828, 0.8774, 0.018], ["Si", 0.923, 0.8536, 0.0515], ["O", 0.2129, 0.6317, 0.5825], ["O", 0.2079, 0.5489, 0.3815], ["N", 0.1741, 0.3984, 0.2229], ["O", 0.5931, 0.7495, 0.5987], ["O", 0.5495, 0.9228, 0.4657], ["O", 0.681, 0.0086, 0.852], ["Si", 0.2818, 0.8421, 0.4438], ["O", 0.5662, 0.707, 0.3895], ["Si", 0.981, 0.4794, 0.9838], ["Si", 0.1455, 0.6369, 0.4598], ["Si", 0.4206, 0.2038, 0.6181], ["O", 0.8832, 0.2342, 0.3906], ["N", 0.3697, 0.5357, 0.2273], ["O", 0.1801, 0.9813, 0.2566], ["N", 0.5876, 0.105, 0.2932], ["O", 0.9926, 0.2772, 0.7408], ["O", 0.4166, 0.5401, 0.6474], ["Ga", 0.8578, 0.5215, 0.2153], ["O", 0.2357, 0.952, 0.4911], ["O", 0.8982, 0.0638, 0.722], ["N", 0.4286, 0.5031, 0.4475], ["N", 0.0624, 0.1444, 0.8696], ["O", 0.1474, 0.7503, 0.7499], ["O", 0.295, 0.469, 0.0079], ["Si", 0.5046, 0.8449, 0.5808], ["O", 0.4917, 0.6691, 0.8135], ["N", 0.0209, 0.5785, 0.4905], ["N", 0.6836, 0.6731, 0.9455], ["Si", 0.3738, 0.4392, 0.5628], ["Ga", 0.2162, 0.0314, 0.6162], ["O", 0.5417, 0.2574, 0.8985], ["O", 0.0985, 0.5357, 0.9455], ["Ga", 0.0885, 0.4656, 0.5858], ["O", 0.353, 0.8792, 0.3289], ["O", 0.8072, 0.6366, 0.5491], ["N", 0.3756, 0.0086, 0.1393], ["O", 0.1765, 0.3567, 0.8558], ["O", 0.3749, 0.3309, 0.3108], ["Si", 0.1759, 0.6265, 0.7178], ["Ga", 0.7352, 0.5308, 0.9627], ["O", 0.3586, 0.183, 0.9828], ["Si", 0.2962, 0.9238, 0.2161], ["Ga", 0.1279, 0.7462, 0.2379], ["Ga", 0.3291, 0.76, 0.0276], ["Ga", 0.5576, 0.0818, 0.4376], ["N", 0.3841, 0.7828, 0.5287], ["N", 0.1702, 0.7593, 0.3929], ["N", 0.9719, 0.4814, 0.1264], ["Si", 0.548, 0.7172, 0.933], ["Ga", 0.4468, 0.65, 0.48], ["O", 0.2391, 0.3965, 0.5703], ["N", 0.0995, 0.126, 0.6224], ["Si", 0.5503, 0.3886, 0.9169], ["N", 0.9908, 0.9758, 0.0376], ["N", 0.0135, 0.0801, 0.2929], ["O", 0.4728, 0.046, 0.8691], ["O", 0.0911, 0.9288, 0.8509], ["O", 0.5659, 0.8688, 0.2362], ["Ga", 0.0245, 0.9725, 0.1908], ["Si", 0.1986, 0.8617, 0.8078], ["O", 0.9831, 0.2636, 0.1878], ["O", 0.666, 0.2766, 0.1588], ["O", 0.8406, 0.6002, 0.338], ["Si", 0.2122, 0.48, 0.9048], ["O", 0.2671, 0.9419, 0.7248], ["O", 0.6741, 0.4232, 0.8806], ["Si", 0.0854, 0.0277, 0.9423], ["Si", 0.789, 0.766, 0.9228], ["Si", 0.439, 0.4529, 0.3153], ["O", 0.8082, 0.1265, 0.2144], ["N", 0.5658, 0.861, 0.9307], ["O", 0.0764, 0.5333, 0.7186], ["O", 0.4584, 0.4516, 0.8405], ["N", 0.2735, 0.5711, 0.8078], ["N", 0.2346, 0.1796, 0.1834]]}, "run_times": ["r²SCAN and HSE06 on the channel's crystal in our DFT code (4 atoms): 11 s on 16 vCPUs (Intel Xeon).", "melt, quench and vibrations of the glass with PET-MAD, 6 runs (123 atoms): 2,145 to 3,449 s each on 4 vCPUs (AMD EPYC).", "r²SCAN relaxation of the glass in our DFT code, 6 runs (123 atoms): 153 to 529 s each on 16 vCPUs (AMD EPYC, Intel Xeon).", "levels of the glass in our DFT code, once with HSE06 and twice with dielectric-dependent PBE0, 6 runs (123 atoms): 252 to 461 s each on 16 vCPUs (AMD EPYC, Intel Xeon).", "melt and quench of the insulator on the channel with PET-MAD, 10 runs (306 atoms): 658 to 2,105 s each on 16 vCPUs (AMD EPYC, Intel Xeon).", "r²SCAN relaxation of the stack in our DFT code, 10 runs (396 atoms): 363 to 963 s each on 16 vCPUs (AMD EPYC, Intel Xeon)."]}